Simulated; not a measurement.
{"formula": "Cu3In2GaSe6", "space_group": "C2", "property": "point defect", "of": {"defect": "Mg on Cu's site", "site": ["Cu", "2b", 0, 0.2508, 0.5]}, "method": {"name": "HSE06 supercell at one k-point, with the atoms held where r²SCAN left them after a search in PBEsol, and corrected for its size", "program": "VASP 6.6.1, with our DFT code for the band gap and the permittivities, and pydefect 0.10.1 for the correction"}, "notes": ["A shallow level's depth isn't the hybrid's own, since the model takes its mass and permittivity from the study in r²SCAN.", "The remaining notes are on the crystal's structure and ground state.", "r²SCAN puts Cu's and Ag's filled d levels too high, so such a compound's gap is typically 0.6 to 1.1 eV too narrow, and can close."], "caution": "Some of these results are doubtful; see the notes after them.", "values": {"host_band_gap_eV": 0.95, "stable_charges": [1, 0], "transition_levels": [{"charges": "+1/0", "above_valence_band_eV": 0.95, "below_conduction_band_eV": 0.0, "kind": "shallow donor"}]}, "structure": {"cell": {"a": 8.107, "b": 11.491, "c": 12.828, "beta": 108.41}, "sites": [["Cu", "2a", 0, 0, 0], ["Cu", "2b", 0, 0.2508, 0.5], ["Cu", "4c", 0.1661, 0.502, 0.3288], ["Cu", "4c", 0.1717, 0.7517, 0.8412], ["In", "2a", 0, 0.501, 0], ["In", "2b", 0, 0.7516, 0.5], ["In", "4c", 0.1656, 1.0014, 0.3295], ["Ga", "4c", 0.1659, 0.2509, 0.8318], ["Se", "4c", 0.0745, 0.6287, 0.6802], ["Se", "4c", 0.0765, 0.8686, 0.1552], ["Se", "4c", 0.089, 0.3692, 0.1752], ["Se", "4c", 0.0968, 0.1321, 0.6652], ["Se", "4c", 0.2306, 0.3798, 0.4897], ["Se", "4c", 0.2326, 0.1303, -0.0034]], "relaxed_in": "r²SCAN", "starting_structure": "a calculated one from the Materials Project"}, "ground_state": {"method": "r²SCAN", "program": "our DFT code", "energy_above_hull_meV_per_atom": 4, "magnetic_order": "none"}, "notes_on_the_results": {"notes": ["Charges from +1 to −1 were calculated, in a supercell of 72 atoms whose images lie 11.5 Å apart. There, at one mean-value k-point, away from Γ, VASP relaxed twelve defect structures with PBEsol, and then, with r²SCAN, the best at each charge that the defect held. A relaxation stops, often at its first step in the second functional, once it is predicted to gain under 4 meV more in the first or 8 meV in the second, and that gain is counted. One that runs out of steps may have up to 50 meV left. The size correction (after Kumagai and Oba) uses a static permittivity of 11.7 to 12.3 by axis, from our DFT code's perturbation theory with r²SCAN. That functional gives this crystal a direct gap of only 0.20 eV, so the permittivity is a rough one, from a coarse k-mesh that avoids the points of high symmetry. Of three sites it is on the one that is lowest at a charge of +1, by 0.03 and 0.04 eV in PBEsol. Its other charges were started only there, and on another site its levels may differ. Of the four sites that Cu has, only three were calculated.", "VASP then ran HSE06 on two of the defect's structures and on the perfect cell, with the atoms held. Those are the states that were stable in r²SCAN or might become so, and the hybrid hasn't tested any other charge. The valence-band top is the perfect cell's highest level, moved by r²SCAN's step from its k-point to the true top, and the gap of 1.0 eV is HSE06's by our DFT code.", "As the Fermi level rises through the gap, the defect's charge goes from +1 to 0. (+1/0) is shallow: no deeper state of its electron was found, and a hydrogen-like model with a calculated band mass of 0.079 free-electron masses binds it by under 0.01 eV. No negative state was found to be stable in the gap.", "Counting from the valence-band top, the study from r²SCAN's energies, in the same gap, has (+1/0) shallow, under 0.01 eV from the conduction-band bottom by a hydrogen-like model.", "At a charge of +1, it has 4 Se at 2.55 Å, where Cu had 4 Se at 2.43 Å.", "In HSE06 some of the charge is in a band at a charge of 0, so that state is left out.", "At a charge of −1 the extra electrons spread widely from each of the search's usual starting structures that settled in PBEsol, whose conduction band lies too low. So four distorted starting structures were relaxed again at a k-point where that band lies 0.31 eV higher. None gave a settled structure with those electrons localised in the gap. A DX centre isn't ruled out.", "These further numbers aren't settled. A state at a charge of 0 isn't counted, since some of the charge is in a band. If it is counted, then by HSE06's own states, at +1 and 0, (+1/0) lies 0.73 eV inside the conduction band. The energy of so spread an electron depends on the cell. At its one k-point, the perfect crystal's lowest empty level lies 0.94 eV above the conduction-band bottom, and the electron gains up to 0.08 eV by exchange with itself.", "With so narrow a gap in r²SCAN the bands are far from parabolic, so the band mass is rough, and so is a shallow level's depth. Only the nearest neighbours are listed, so longer bonds may be left out."], "on_the_method": {"known_error": "Twenty donors' levels were 0.13 eV from measured ones on average, but the eight deeper than 0.1 eV were 0.3 off and the worst 1.2."}}, "run_times": {"this_property": ["Our DFT code, r²SCAN single point (24 atoms, 18 k-points): 31 s on 4 vCPUs (AMD EPYC).", "Our DFT code, HSE06 single point, 2 runs (24 atoms, 30 k-points): 5.0 to 5.2 min each on 32 vCPUs (AMD EPYC).", "Our DFT code, HSE06 single point with band energies (24 atoms, 30 k-points, bands at 5 k-points): 8.4 min on 32 vCPUs (AMD EPYC).", "Our DFT code, r²SCAN single point with band energies (24 atoms, 45 k-points, bands at 4 k-points): 22 s on 16 vCPUs (AMD EPYC).", "Our DFT code, r²SCAN DFPT permittivity and Born charges with their ground state (24 atoms, 18 k-points): 20 min on 16 vCPUs (AMD EPYC).", "Our DFT code, r²SCAN DFPT Γ-point phonons with their ground state (24 atoms, 18 k-points): 3.8 min on 16 vCPUs (AMD EPYC).", "pydefect, finite-size charge corrections, 12 runs: 2 to 4 s each on 4 vCPUs (AMD EPYC), summing to 38 s.", "Its runs, timed or not, include those on the perfect crystal, and the semilocal search for the defect's structures."]}}